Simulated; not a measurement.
{"formula": "AgCu3F9", "space_group": "P2_1", "property": "relaxed structure and formation energy", "method": {"name": "r²SCAN+U (U = 3 eV on Cu)", "program": "dft", "known_error": "On oxides, oxysalts and halides of mono- and divalent Cu in our tests, each left out of the fit of its elements' energies, it missed measured formation enthalpies by 0.02 eV per atom on average. Its competing phases and elements may have used any of our builds. Put on one zero, their energies agreed within 0.13 meV per atom in nine of ten, but about one magnetic run in fifty ended in another state."}, "notes": ["DFT took every step of the relaxation. No distortion of lower symmetry was looked for, except any that an order of spins or orbitals brings, so the crystal may be unstable against one.", "The hull is built from a list of measured and predicted phases of these elements, in the same method. Most of those were relaxed by a learned potential and then loosely by DFT, which in a few left the potential's cell as it was.", "The energies of the metals with a U, and of O₂, F₂ and Cl₂, each have a shift that is fitted to measured formation enthalpies.", "A label such as Cu1 counts that element's sites, in the structure's order.", "The formation energy is relative to fcc Ag, Cu's fitted energy and F₂'s fitted energy.", "Our list of phases has no other structure of this formula, so none was compared.", "Its gap is called direct or indirect in the zone of the magnetic cell, which is twice as large as the crystal's primitive cell and folds its bands.", "r²SCAN+U can choose the wrong magnetic order, or give one to a crystal that really has none.", "Where Cu is beyond divalent, the gap and the moments can be false: r²SCAN with a U gave both to LaCuO₃, whose films are paramagnetic metals (Wang et al., arXiv:2504.07369, 2025)."], "caution": "Some of these results are doubtful; see the notes after them.", "structure": {"cell": {"a": 5.317, "b": 7.315, "c": 8.084, "beta": 97.38}, "sites": [["Ag", "2a", 0.0487, 0, 0.4171], ["Cu", "2a", 0.0015, 0.7204, 0.0042], ["Cu", "2a", 0.4637, 0.2166, 0.6922], ["Cu", "2a", 0.4656, 0.722, 0.6949], ["F", "2a", 0.1014, 0.9698, 0.979], ["F", "2a", 0.1221, 0.2801, 0.7949], ["F", "2a", 0.1326, 0.66, 0.8017], ["F", "2a", 0.2516, 0.6511, 0.4956], ["F", "2a", 0.276, 0.2805, 0.4838], ["F", "2a", 0.3192, 0.2772, 0.1146], ["F", "2a", 0.3193, 0.9738, 0.6548], ["F", "2a", 0.3229, 0.658, 0.115], ["F", "2a", 0.3838, 0.9598, 0.3038]], "relaxed_in": "r²SCAN+U (U = 3 eV on Cu)", "before_relaxation": {"source": "a calculated one from the Alexandria database", "space_group": "P2_1/m", "cell": {"a": 5.368, "b": 7.53, "c": 8.113, "beta": 94.5}, "sites": [["Ag", "2e", 0.0333, 0.25, 0.4255], ["Cu", "2a", 0, 0, 0], ["Cu", "4f", 0.4663, 0.0035, 0.6894], ["F", "2e", 0.0864, 0.25, 0.9869], ["F", "2e", 0.3449, 0.25, 0.6599], ["F", "2e", 0.4221, 0.25, 0.3071], ["F", "4f", 0.1637, 0.5533, 0.7977], ["F", "4f", 0.2699, 0.549, 0.4734], ["F", "4f", 0.3093, 0.549, 0.1251]]}}, "values": {"formation_energy_eV_per_atom": -1.618, "energy_above_hull_meV_per_atom": 49, "band_gap_eV": 0.69, "gap_is_direct": true, "least_direct_gap_eV": 0.69, "density_g_per_cm3": 5.0, "volume_Å3_per_atom": 11.99, "magnetic_order": "antiferromagnetic", "kind_of_order_is_decided_in_this_method": true, "net_moment_μB_per_formula_unit": 0.0, "dimensions_of_bonding": 3, "is_polar": true, "nearest_neighbours_Å": {"Cu–F": 1.84, "Ag–F": 2.13}, "neighbours": {"Ag": "8 F at 2.13 to 2.81 Å", "Cu1": "6 F at 1.88 to 1.92 Å [CuF₆ octahedron]", "Cu2 and Cu3": "6 F at 1.84 to 2.33 Å [CuF₆ octahedron, uneven bonds, angles 78 to 100°]", "F1, F6 and F8": "2 Cu at 1.84 to 1.92 Å (140 to 144° apart)", "F2": "2 Cu at 1.88 and 2.14 Å (134° apart) and 1 Ag at 2.44 Å", "F3, F7 and F9": "2 Cu at 1.91 to 2.12 Å and 1 Ag at 2.13 to 2.26 Å", "F4": "2 Cu at 1.92 and 2.33 Å and 2 Ag at 2.14 and 2.81 Å", "F5": "2 Cu at 1.90 and 2.16 Å (104° apart) and 2 Ag at 2.41 and 2.56 Å"}, "shortest_distances_of_other_pairs_Å": {"Cu–Cu": 3.2, "Ag–Cu": 3.21, "Ag–Ag": 3.95}, "lowest_mixture_of_other_formulas": [{"formula": "CuF2", "space_group": "P2_1/c", "share_of_atoms": 0.615, "formation_energy_eV_per_atom": -1.878, "structure_is_from": "the Materials Project"}, {"formula": "Ag3F8", "space_group": "P2_1/c", "share_of_atoms": 0.282, "formation_energy_eV_per_atom": -1.239, "structure_is_from": "the Materials Project"}, {"formula": "CuF3", "space_group": "R-3c", "share_of_atoms": 0.103, "formation_energy_eV_per_atom": -1.573, "structure_is_from": "our own calculations"}], "energy_above_that_mixture_meV_per_atom": 49}, "notes_on_the_results": {"notes": ["The crystal's relaxation began in space group P2_1/m with 26 atoms in the primitive cell, and didn't keep that symmetry.", "Through its 8 F, Ag shares edges with 2 Ag and 6 Cu, and corners with 4 Cu. Through its 6 F, Cu1 shares corners with 2 Ag and 6 Cu (Cu–F–Cu 134 to 144°). Through their 6 F, Cu2 and Cu3 each share edges with 3 Ag and 1 Cu, and corners with 1 Ag and 4 Cu (Cu–F–Cu 133 to 143°).", "Started from a learned potential's guess instead, DFT relaxes the crystal into another form, which isn't clearly lower.", "Occupations of the d shells' natural orbitals, out of 1 for each spin, with U = 3 eV on Cu: Cu1, majority 0.99 × 4, 0.98 and minority 0.99 × 3, 0.46, 0.40; Cu3, majority 1.00, 0.99 × 3, 0.98 and minority 1.00 × 2, 0.99, 0.98, 0.20; Cu2, majority 1.00, 0.99 × 3, 0.98 and minority 1.00, 0.99 × 2, 0.95, 0.22.", "The electrons with a U may settle in several states, and this is the lowest that a search found in this cell.", "The crystal has moments on Ag, which has no U, and in our tests on such compounds the gap in r²SCAN+U was typically a third of HSE06's."]}, "run_times": {"relaxation_and_ground_state": ["The learned potential PET-MAD, first guess at the structure, which DFT may not use (26 atoms): 17 s on 4 vCPUs (Intel Xeon).", "r²SCAN+U single point, 2 runs (26 atoms, 36 k-points, spin-polarised): 17 to 18 s each on 16 vCPUs (AMD EPYC).", "r²SCAN+U search for the lowest filling of the orbitals, 6 runs (spin-polarised, light settings): from 60 s to 37 min (both of those: 26 atoms, 12 k-points) on 4 vCPUs (AMD EPYC), summing to 82 min.", "r²SCAN+U single point, 281 runs: from 10 s (26 atoms, 90 k-points, light settings) to 2.6 min (52 atoms, 64 k-points, spin-polarised) on 16 vCPUs (AMD EPYC), summing to 3.0 h.", "r²SCAN+U single point, 5 runs (26 atoms, light settings): from 26 s to 42 s (both of those: 60 k-points) on 4 vCPUs (AMD EPYC), summing to 2.9 min.", "r²SCAN+U relaxation, 24 runs (spin-polarised): from 49 s (26 atoms, 48 k-points, 11 steps) to 7.0 min (52 atoms, 32 k-points, 26 steps) on 16 vCPUs (AMD EPYC), summing to 65 min.", "r²SCAN+U single point, 26 runs (spin-polarised, light settings): from 29 s (26 atoms, 60 k-points) to 1.8 min (26 atoms, 90 k-points) on 16 vCPUs (AMD EPYC), summing to 29 min.", "r²SCAN+U single point with band energies, 2 runs (52 atoms, 64 k-points, spin-polarised): 1.7 min (bands at 17 k-points) and 3.8 min (bands at 96 k-points) on 16 vCPUs (AMD EPYC).", "Together these used 81 vCPU-hours."]}}